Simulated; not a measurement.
{"formula": "SrIrInSn", "space_group": "R3m", "property": "relaxed structure and formation energy", "method": {"name": "r²SCAN", "program": "dft", "known_error": "On alloys and other crystals with few anions or none in our tests, it missed measured formation enthalpies by 0.05 eV per atom and volumes by 1.5% on average. Its competing phases and elements may have used any of our builds. Put on one zero, their energies agreed within 0.13 meV per atom in nine of ten, but about one magnetic run in fifty ended in another state."}, "notes": ["A learned potential took the relaxation's first steps, and DFT finished it. No distortion of lower symmetry was looked for, except any that an order of spins or orbitals brings, so the crystal may be unstable against one.", "The values with spin–orbit coupling rest on a further run, with no atom moved. All the others leave it out.", "The hull is built from a list of measured and predicted phases of these elements, in the same method. Most of those were relaxed by a learned potential and then loosely by DFT, which in a few left the potential's cell as it was.", "In our tests the cohesive energies of 22 transition metals missed by 0.4 eV per atom on average, and a compound carries its elements' errors in proportion.", "The states at the Fermi level are averaged over about 0.1 eV.", "The formation energy is relative to fcc Sr (ferromagnetic in r²SCAN, unlike the real metal; the moments lower that metal by about 8 meV per Sr atom), fcc Ir, tetragonal In and grey Sn.", "Our list of phases has no other structure of this formula, so none was compared.", "r²SCAN puts grey tin, the reference for Sn, about 0.1 eV per atom too far below white tin, the metal (against the real difference in Mehl et al., arXiv:2010.07168). So a metal's formation energy can be about 0.1 eV too high for each Sn atom, as our fit to measured intermetallics also finds, with a wide scatter. That changes its energy above the hull only where elemental Sn is a competing phase."], "structure": {"cell": {"a": 4.57, "c": 17.328}, "sites": [["Sr", "3a", 0, 0, 0], ["Ir", "3a", 0, 0, 0.1837], ["In", "3a", 0, 0, 0.7915], ["Sn", "3a", 0, 0, 0.549]], "relaxed_in": "r²SCAN", "before_relaxation": {"source": "a calculated one from the Alexandria database", "space_group": "R3m", "cell": {"a": 4.619, "c": 17.179}, "sites": [["Sr", "3a", 0, 0, 0], ["Ir", "3a", 0, 0, 0.1846], ["In", "3a", 0, 0, 0.7905], ["Sn", "3a", 0, 0, 0.5501]]}}, "values": {"formation_energy_eV_per_atom": -0.486, "energy_above_hull_meV_per_atom": 85, "cohesive_energy_eV_per_atom": 4.13, "band_gap_eV": 0.0, "states_at_fermi_level_per_eV_per_atom": 0.46, "unenhanced_sommerfeld_coefficient_mJ_per_K2_per_mol_of_atoms": 1.09, "density_g_per_cm3": 8.16, "volume_Å3_per_atom": 26.12, "magnetic_order": "none", "formation_energy_with_spin_orbit_eV_per_atom": -0.48, "band_gap_with_spin_orbit_eV": 0.0, "states_at_fermi_level_with_spin_orbit_per_eV_per_atom": 0.47, "dimensions_of_bonding": 3, "is_polar": true, "nearest_neighbours_Å": {"Ir–Sn": 2.7, "Ir–In": 2.83, "Sr–Ir": 3.18}, "neighbours": {"Sr": "4 Ir (1 at 3.18 and 3 at 3.70 Å), 3 Sn at 3.33 Å and 4 In (3 at 3.41 and 1 at 3.61 Å)", "Ir": "3 Sn at 2.70 Å, 3 In at 2.83 Å and 4 Sr (1 at 3.18 and 3 at 3.70 Å)", "In": "3 Ir at 2.83 Å, 3 Sn at 3.07 Å and 4 Sr (3 at 3.41 and 1 at 3.61 Å)", "Sn": "3 Ir at 2.70 Å, 3 In at 3.07 Å and 3 Sr at 3.33 Å"}, "lowest_mixture_of_other_formulas": [{"formula": "Sr2Ir2InSn3", "space_group": "Cm", "share_of_atoms": 0.5, "formation_energy_eV_per_atom": -0.592, "structure_is_from": "OQMD"}, {"formula": "Sr2Ir2In3Sn", "space_group": "Cm", "share_of_atoms": 0.5, "formation_energy_eV_per_atom": -0.551, "structure_is_from": "OQMD"}], "energy_above_that_mixture_meV_per_atom": 85}, "notes_on_the_results": {"notes": ["No lower state came from starting with parallel or opposed spins."]}, "run_times": {"relaxation_and_ground_state": ["The learned potential PET-MAD, first guess at the structure, which DFT may not use (4 atoms): 14 s on 4 vCPUs (AMD EPYC).", "r²SCAN single point, 8 runs: from 7 s (4 atoms, 320 k-points, light settings) to 27 s (8 atoms, 160 k-points, spin-polarised, light settings) on 4 vCPUs (Intel Xeon), summing to 89 s.", "r²SCAN single point (8 atoms, 196 k-points, spin-polarised, light settings): 13 s on 16 vCPUs (Intel Xeon).", "r²SCAN relaxation (4 atoms, 432 k-points, 5 steps): 16 s on 4 vCPUs (Intel Xeon).", "r²SCAN relaxation (4 atoms, 2,646 k-points, 5 steps): 25 s on 16 vCPUs (Intel Xeon).", "r²SCAN single point with band energies (4 atoms, 500 k-points, bands at 278 k-points): 17 s on 4 vCPUs (Intel Xeon).", "r²SCAN single point with density of states (4 atoms, 1,600 k-points): 26 s on 4 vCPUs (Intel Xeon).", "r²SCAN+SOC single point with density of states (4 atoms, 1,600 k-points): 36 s on 16 vCPUs (Intel Xeon).", "Together these used 31 vCPU-minutes."]}}